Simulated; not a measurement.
{"formula": "Zr3Ti2Ga3", "space_group": "P6_3/mcm", "property": "optical response and colour of a metal", "method": {"name": "r²SCAN", "program": "dft", "known_error": "In our tests on 21 metals, its reflectance near 633 nm missed the measured one by 4 percentage points in the median, but by 19 to 28 in copper, TiN and AuAl₂, and in an earlier test by 38 in VN."}, "notes": ["The spectrum is that of independent particles, without local fields or spin–orbit coupling. The free electrons' damping isn't calculated, but taken as 0.1 eV. The transitions between bands are smeared by 0.1 eV, and their lifetimes, which would smooth peaks and dips, are left out.", "A reflectance is a flat surface's at normal incidence, and the colour is that of its mirror reflection in daylight. They and ε are means over polarisations. The film is free-standing and has that mean ε, and the sunlight is AM1.5G. The sphere is far smaller than the wavelength, and a value for a range is a mean over photon energy.", "These are the figures of the magnetic order that is given, and can change much with that order. The plasma energy and colour can be far off if the moments are false.", "The lowest plasmon is taken as the first energy at which ε₁ rises through zero with an ε₂ under 2, or under 5 if that zero is sharp. The strongest peak of energy loss can lie far higher. Over 8 eV ε₁ often grazes zero, so the plasmon can be many eV wide, and another zero could have counted. Its energy hasn't been tested against measurement.", "The remaining notes are on the crystal's structure and ground state.", "r²SCAN can give a metal moments that are too large, or that the real one lacks, and can choose the wrong order."], "caution": "The crystal's structure or ground state is in some doubt; see the notes after the results.", "structure": {"cell": {"a": 7.928, "c": 5.491}, "sites": [["Zr", "6g", 0.2443, 0, 0.25], ["Ti", "4d", "1/3", "2/3", 0], ["Ga", "6g", 0.5999, 0, 0.25]], "relaxed_in": "r²SCAN", "starting_structure": "a measured one from the Crystallography Open Database"}, "values": {"unscreened_plasma_energy_of_free_electrons_eV": 2.12, "least_unscreened_plasma_energy_over_polarisations_eV": 1.83, "polarisation_of_plasmon_and_onset": "along c", "lowest_plasmon_eV": 16.29, "interband_onset_eV": null, "reflectance_percent": {"450 nm": 46, "550 nm": 55, "633 nm": 53, "650 nm": 54}, "permittivity_at_633_nm": {"ε1": 3.0, "ε2": 22}, "interband_ε2": {"0.5 eV": 42, "0.75 eV": 38, "1 eV": 31, "1.25 eV": 27, "1.5 eV": 25, "2 eV": 22, "3 eV": 13, "5 eV": 7.7}, "colour_CIELAB": {"L*": 78, "a*": -3, "b*": 8, "C*": 8}, "sunlight_absorbed_by_an_opaque_piece_percent": 46, "daylight_through_a_10_nm_film_percent": 23, "width_of_hyperbolic_range_eV": 0.0, "absorption_of_a_small_sphere_in_water_um2_per_um3": {"400 to 700 nm": 16, "700 to 1350 nm": 4.6}, "mean_interband_ε2_from_800_to_2500_nm": 31}, "ground_state": {"method": "r²SCAN", "program": "dft", "energy_above_hull_meV_per_atom": 0, "magnetic_order": "ferromagnetic", "kind_of_order_is_decided_in_this_method": false}, "notes_on_the_results": {"notes": ["The free electrons' plasma energy is 2.12 eV (1.8 across c and 2.6 along c). The plasmon is given for light polarised along c, where the crystal conducts best. That polarisation's ε₁ first rises through zero at 0.41 eV, but with an ε₂ of 43 that is too damped to count as a plasmon. The lowest zero that is sharp, or has little loss, is the plasmon at 16.29 eV.", "Up to 8 eV, the mean ε₂ of the transitions between bands has a local peak of 9.4 at 6.6 eV. For light polarised along c, the ε₂ of the transitions between bands is already over 1 at 0.3 eV, the lowest energy that is looked at, so no onset is given. A clear window, in which it stays under 1 just above the plasmon, is looked for only where the plasmon lies under 5 eV.", "At 633 nm, by axis, ε is 4.9 + 21i across c and −0.86 + 23i along c. Depending on the polarisation, it reflects 52% across c and 57% along c, a contrast of 5 points.", "The absorption of a small sphere of it in water has no strong, clear peak between 0.5 and 5 eV, but rises to 56 μm² per μm³ by 5 eV. The sphere's plasmon needs ε₁ near −3.5 and a small ε₂.", "From 4.17 eV to 5.13 eV, ε₁ is negative for one polarisation and positive for another, and that is the widest of several such stretches. But to count as hyperbolic it has to be larger in size than ε₂ in both, and no such range is 0.05 eV wide. Within that stretch it comes nearest at 4.50 eV, where ε is 1.5 + 7.6i across c and −1.5 + 7.9i along c.", "The remaining notes are on the crystal's structure and ground state.", "The magnetic order is undecided, since the lowest states are too close to rank with confidence."]}, "run_times": {"this_property": ["r²SCAN single point with independent-particle optics (16 atoms, 480 k-points, 137 empty bands, spin-polarised): 61 min on 16 vCPUs (AMD EPYC)."]}}